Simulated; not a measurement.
{"formula": "HfTi5", "space_group": "Immm", "property": "plasma frequency and Fermi velocity", "method": {"name": "r²SCAN", "program": "The DFT code and BoltzTraP2 26.3.1", "known_error": "In our tests on 28 metals, its plasma frequencies missed the measured ones by 13% in the median and were mostly too high, most of all in the magnets Fe and FeSn, at 1.7 and 2.6 times the measured."}, "notes": ["BoltzTraP2 interpolated the bands from 766 irreducible k-points. The sums over the Fermi surface are at 300 K, without spin–orbit coupling. The plasma frequency is Drude's, unscreened. All electrons are taken to have one mean free path λ, which isn't calculated. Correlations that make electrons heavier are left out.", "These are the figures of the magnetic order that is given, and can change much with that order."], "caution": "The crystal's structure or ground state is in some doubt; see the notes after the results.", "structure": {"cell": {"a": 4.677, "b": 5.753, "c": 8.118}, "sites": [["Hf", "2a", 0, 0, 0], ["Ti", "2d", 0.5, 0, 0.5], ["Ti", "8l", 0, 0.2482, 0.3333]], "relaxed_in": "r²SCAN", "starting_structure": "a calculated one from the Alexandria database"}, "values": {"plasma_frequency_eV": 2.39, "rms_fermi_velocity_1e5_m_per_s": 2.44, "resistivity_times_mean_free_path_1e-16_ohm_m2": 23.6, "lowest_plasma_frequency_eV": 2.27, "highest_plasma_frequency_eV": 2.61, "resistivity_times_mean_free_path_along_best_axis_1e-16_ohm_m2": 21.1, "resistivity_times_mean_free_path_along_worst_axis_1e-16_ohm_m2": 25.3}, "ground_state": {"method": "r²SCAN", "program": "dft", "energy_above_hull_meV_per_atom": 6, "magnetic_order": "antiferromagnetic"}, "notes_on_the_results": {"notes": ["The plasma frequency is 2.61 eV along b, 2.28 along c and 2.27 along a, with a root mean square of 2.39. On their own k-mesh, these sums have 0.67 states per eV and atom at the Fermi level.", "The resistivity times λ is 21.1 × 10⁻¹⁶ Ω m² along b, 25.0 along c and 25.3 along a, with a harmonic mean of 23.6.", "The remaining notes are on the crystal's structure and ground state.", "Only some starts reach its moments, and DFT often gives such a metal moments that the real one lacks, so this one's may not be real."]}, "run_times": {"this_property": ["r²SCAN single point with band energies, 5 runs (6 atoms, 864 k-points, spin-polarised): from 17 s (bands at 115 k-points) to 33 s (bands at 766 k-points) on 16 vCPUs (AMD EPYC), summing to 2.3 min.", "BoltzTraP2, band interpolation and Boltzmann transport, 3 runs (6 atoms): from 5 s (10 bands, 115 irreducible k-points) to 7 s (12 bands, 766 irreducible k-points) on 4 vCPUs (AMD EPYC), summing to 18 s.", "Together these used 37 vCPU-minutes."]}}